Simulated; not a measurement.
{"formula": "Sr6Sb2PS", "space_group": "P2_1/c", "property": "magnetic ground state among collinear orders", "method": {"name": "r²SCAN+rVV10", "program": "dft", "known_error": "On metals with no moment on V to Ni or in an f shell in our tests, it told rightly whether a magnet has a net moment or is an antiferromagnet in 4 of 7, gave moments to 7 of 18 that have no magnetic order, and made weak magnets' moments several times too large. Its competing phases and elements may have used any of our builds. Put on one zero, their energies agreed within 0.13 meV per atom in nine of ten, but about one magnetic run in fifty ended in another state."}, "notes": ["The moments are spins alone, and a site's is that within a sphere whose radius is about 0.4 of its atom's shortest bond.", "A label such as Sr1 counts that element's sites, in the structure's order.", "The values with spin–orbit coupling rest on a further run, with no atom moved and the spins started along c. All the others leave it out.", "The polarisation is averaged over about 0.1 eV."], "caution": "Some of these results are doubtful; see the notes after them.", "structure": {"cell": {"a": 7.524, "b": 8.509, "c": 13.288, "beta": 124.31}, "sites": [["Sr", "4e", 0.124, 0.0458, 0.2496], ["Sr", "4e", 0.2385, 0.6933, 0.0603], ["Sr", "4e", 0.382, 0.1871, 0.0617], ["Sb", "4e", 0.2889, 0.0943, 0.7479], ["P", "2a", 0, 0, 0], ["S", "2d", 0.5, 0, 0.5]], "relaxed_in": "r²SCAN+rVV10", "starting_structure": "a calculated one from the Alexandria database"}, "values": {"magnetic_order": "ferromagnetic", "kind_of_order_is_decided_in_this_method": false, "net_moment_μB_per_formula_unit": 0.99, "magnetisation_T": 0.033, "site_moments_μB": {"Sr1": 0.03}, "spin_polarisation_at_fermi_level_percent": 97, "with_spin_orbit": {"net_spin_moment_μB_per_formula_unit": 0.98}, "without_it_on_the_same_k_points": {"net_spin_moment_μB_per_formula_unit": 0.98}, "list_of_orders": [{"order": "parallel spins", "energy_meV_per_magnetic_atom": 0}, {"order": "no moments", "energy_meV_per_magnetic_atom": 19.9}]}, "ground_state": {"method": "r²SCAN+rVV10", "program": "dft", "energy_above_hull_meV_per_atom": 94}, "notes_on_the_results": {"notes": ["A rougher run with slight opposed spins ended close enough in energy to parallel spins that those may not be the lowest, so the kind of order isn't decided.", "By their coarse meshes of k-points, the list's energies can be several meV off.", "DFT often gives a metal weak moments that the real one lacks, so this one's may not be real.", "This is the lowest state found from eight collinear starts. The list's distances and energies, per Sr, are from rougher runs with fewer k-points, on the structure relaxed from parallel spins. With the two compared states relaxed and with the full k-points, the best other state lies 19.5 meV per Sr higher. Most of the moment lies outside the spheres of the atoms that count as magnetic, so these energies aren't couplings between those atoms' spins. One rougher run, whose opposed spins are slight within the atomic spheres, ended 8.8 meV per Sr above parallel spins, and isn't counted among the other states. So parallel spins may lead by less or not at all.", "The minority spin has a gap of 1.46 eV, with the Fermi level within 0.05 eV of its upper edge."]}}